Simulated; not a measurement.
{"conductor": "Mo (bcc)", "space_group": "Im-3m (229)", "shape": "a free-standing (110) film", "atoms_in_the_bare_cut's_repeat": "Mo3", "cover_on_the_upper_face": "N", "nominal_thickness_nm_at_r²SCAN's_lattice": 0.67, "series": ["The (110) films of Mo (bcc), with N on the upper face", "Covers on the 0.67 nm (110) film of Mo (bcc)"], "about": "The ballistic conductance counts the channels that are open along the current, with the atoms at rest. It's the most that this perfect periodic structure could pass, with ideal contacts, and isn't a resistivity: a real line conducts far less once it's longer than a mean free path, and roughness can scatter its surface's states most.", "method": "Plane-wave PAW DFT in VASP, in r²SCAN, PBEsol and RPBE, at 450 eV, with the datasets N and Mo_pv, about 13 Å of vacuum and no dipole correction. The structure is r²SCAN's, and in PBEsol and RPBE it's scaled evenly to that method's own bulk volume, without being relaxed again. The self-consistent run, which gives the work function, has a Gaussian smearing of 0.06 eV, and k-points that span 60 Å or more. In its fixed potential we took the bands and their slopes at 2010 k-points in r²SCAN, on a mesh that is 4 times as fine near the Fermi level. Our own script then continued each level linearly across its cell of that mesh, found the chemical potential at 300 K, and averaged the number of open channels over the electrons' energies. The bulk's values are calculated likewise, along the same direction. The nominal thickness is that of a layer that holds the conductor's atoms at the bulk's mean volume for an atom. The adsorption energy is over the bare film and half of a molecule of N2, at 0 K and with no zero-point energy, so a negative one binds. 1 fΩ m² is 10⁻¹⁵ Ω m², and one quantum is 77.5 µS.", "structure_found_by": "It's a flat cut through the crystal. It keeps r²SCAN's bulk lattice along its plane, in the shortest repeat. PBEsol relaxed all its atoms, both as cut and from a shaken start with no symmetry. The shaken one ended no lower, to within 4 meV, so r²SCAN then relaxed the other. Longer repeats and other packings weren't searched, so it needn't be the lowest form, and a real film might reconstruct or break up. One N atom in each 2 of those repeats was then set on the upper face at 6 places in turn, and the whole film was shaken and relaxed in PBEsol. Those ended up to 0.00 eV apart, and r²SCAN relaxed the lowest, in any symmetry that it nearly had and that cost it no energy. Other coverages, other orders and starts beneath the face weren't tried. The cover has one atom in every 2 repeats of the bare film, or 7.1 per nm². It's perfectly ordered, so it changes the bands but scatters nothing. Its atoms lie 3.2 Å apart, in rows that are 4.5 Å apart and run at 55° to [1-1-1] and 0° to [001]. r²SCAN's relaxation has 0.1 eV of smearing, and k-points that span 40 Å or more. With those it also tried a start with parallel moments and one with mixed signs. No moment of 0.1 μB stayed that lowers the cell by 3 meV, so the final runs start with no spin.", "tests": "Our sums gave free electrons' exact conductance within 1% in one, two and three dimensions, but they can miscount at a node or a small gap, usually upwards, unless the mesh there is very fine. Several metals' bulk conductances are within about 1% of those that a second code, our DFT code, gave by another method, and CoSi's and CuAl2's within 3%. A finer mesh moved most tested bulks' by at most about 1%. In seven films, of Cu, Ru, Mo, NiAl, MoP, CoSi and NbAs, a cutoff of 600 eV, 5 Å more vacuum, denser k-points or a finer mesh for the bands moved r²SCAN's conductance by at most 1.1%, its excess energy by 0.4% and its work function by 0.03 eV (0.7%). ", "lab_check": "The conductance hasn't been checked against measurements. The work functions missed our check, on 24 clean faces of ten elements, in films of 1.5 nm or more, against Derry, Kern and Worth's recommended values (as arXiv:1902.07811 quotes them). On average r²SCAN's were 0.28 eV (5.9%) off, PBEsol's 0.20 eV (4.2%) and RPBE's 0.41 eV (8.7%), mostly too low, where our mark was 5%. Their changes between faces were 38 to 43% off, against a mark of 35%, though about 89% had the right sign.", "results": {"r²SCAN": {"ballistic_conductance_along": {"[1-1-1]": {"in_quanta_of_2e2_over_h_per_nm_of_width": 8.12, "per_area_of_the_cross_section_per_fOhm_m2": 0.941, "the_bulk's_per_fOhm_m2": 1.2, "over_the_bulk's": 0.781, "over_the_bare_film's": 0.604, "quanta_with_the_chemical_potential_shifted_by_eV": {"-0.2": 9.07, "-0.1": 8.58, "+0.1": 8.4, "+0.2": 8.63}, "conductivity_over_the_bulk's_if_all_states_had_one_lifetime": 0.513}, "[001]": {"in_quanta_of_2e2_over_h_per_nm_of_width": 7.78, "per_area_of_the_cross_section_per_fOhm_m2": 0.901, "the_bulk's_per_fOhm_m2": 1.23, "over_the_bulk's": 0.731, "over_the_bare_film's": 0.608, "quanta_with_the_chemical_potential_shifted_by_eV": {"-0.2": 8.63, "-0.1": 8.2, "+0.1": 7.85, "+0.2": 7.45}, "conductivity_over_the_bulk's_if_all_states_had_one_lifetime": 0.518}}, "density_of_states_at_the_chemical_potential_per_eV_and_atom_of_the_conductor": 0.63, "the_bulk's_density_of_states": 0.543, "mean_of_the_two_faces'_work_functions_eV": 5.09, "adsorption_energy_eV_per_atom": -1.73}, "PBEsol": {"lengths_scaled_by": 0.992, "ballistic_conductance_along": {"[1-1-1]": {"in_quanta_of_2e2_over_h_per_nm_of_width": 8.64, "per_area_of_the_cross_section_per_fOhm_m2": 1.01, "the_bulk's_per_fOhm_m2": 1.29, "over_the_bulk's": 0.781, "over_the_bare_film's": 0.612, "quanta_with_the_chemical_potential_shifted_by_eV": {"-0.2": 9.38, "-0.1": 8.85, "+0.1": 9.12, "+0.2": 9.3}, "conductivity_over_the_bulk's_if_all_states_had_one_lifetime": 0.481}, "[001]": {"in_quanta_of_2e2_over_h_per_nm_of_width": 8.05, "per_area_of_the_cross_section_per_fOhm_m2": 0.939, "the_bulk's_per_fOhm_m2": 1.31, "over_the_bulk's": 0.716, "over_the_bare_film's": 0.606, "quanta_with_the_chemical_potential_shifted_by_eV": {"-0.2": 8.93, "-0.1": 8.43, "+0.1": 8.39, "+0.2": 8.28}, "conductivity_over_the_bulk's_if_all_states_had_one_lifetime": 0.486}}, "density_of_states_at_the_chemical_potential_per_eV_and_atom_of_the_conductor": 0.754, "the_bulk's_density_of_states": 0.584, "mean_of_the_two_faces'_work_functions_eV": 5.11, "adsorption_energy_eV_per_atom": -1.79}, "RPBE": {"lengths_scaled_by": 1.0062, "ballistic_conductance_along": {"[1-1-1]": {"in_quanta_of_2e2_over_h_per_nm_of_width": 8.38, "per_area_of_the_cross_section_per_fOhm_m2": 0.964, "the_bulk's_per_fOhm_m2": 1.22, "over_the_bulk's": 0.789, "over_the_bare_film's": 0.615, "quanta_with_the_chemical_potential_shifted_by_eV": {"-0.2": 9.06, "-0.1": 8.7, "+0.1": 8.73, "+0.2": 9.08}, "conductivity_over_the_bulk's_if_all_states_had_one_lifetime": 0.498}, "[001]": {"in_quanta_of_2e2_over_h_per_nm_of_width": 7.89, "per_area_of_the_cross_section_per_fOhm_m2": 0.908, "the_bulk's_per_fOhm_m2": 1.25, "over_the_bulk's": 0.728, "over_the_bare_film's": 0.612, "quanta_with_the_chemical_potential_shifted_by_eV": {"-0.2": 8.59, "-0.1": 8.3, "+0.1": 8.01, "+0.2": 7.83}, "conductivity_over_the_bulk's_if_all_states_had_one_lifetime": 0.502}}, "density_of_states_at_the_chemical_potential_per_eV_and_atom_of_the_conductor": 0.752, "the_bulk's_density_of_states": 0.602, "mean_of_the_two_faces'_work_functions_eV": 4.88, "adsorption_energy_eV_per_atom": -1.3}}, "agreement_on_the_conductance_per_area": {"[1-1-1]": {"range_across_methods_as_percent_of_their_mean": 7, "it_is": "below the bulk's in every method"}, "[001]": {"range_across_methods_as_percent_of_their_mean": 4, "it_is": "below the bulk's in every method"}}, "inside_the_film": {"about": "In r²SCAN. The shares of the conductance along [1-1-1] weigh each state by its projections on the atoms' spheres, which favour d orbitals.", "layers": 3, "spacings_of_the_top_layers_in_the_bulk_and_here_A": [[2.23, 2.243], [2.23, 2.148]], "the_cover": {"atoms_per_nm2": 7.1, "height_over_the_conductor's_highest_atom_A": 1.01, "bonds_within_1.25_times_its_shortest_A": {"Mo": [1.95, 1.95, 2.06]}, "percent_of_the_conductance": 2.2}, "percent_of_the_conductance_by_layer_from_the_top": [["Mo2", 32.0], ["Mo2", 22.8], ["Mo2", 43.1]]}, "structure_in_r²SCAN": {"repeat_A": [[1.821, 2.5753, 0.0], [-3.642, 2.5753, 0.0]], "currents'_directions": {"[1-1-1]": [1.0, 0.0, 0.0], "[001]": [0.577, 0.816, 0.0]}, "atoms_A": [["Mo", -0.081, 0.023, 7.64], ["Mo", 0.831, 1.31, 9.729], ["Mo", -0.093, 0.032, 12.113], ["Mo", -1.013, 2.614, 7.591], ["Mo", -0.084, 3.889, 9.799], ["Mo", -0.966, 2.581, 11.9], ["N", 0.384, 1.626, 13.127]]}, "run_times": ["r²SCAN relaxation of a bulk crystal, in VASP, 2 runs (1 atoms): 13 to 24 s each on 16 vCPUs (AMD EPYC).", "r²SCAN bands of a bulk crystal, in VASP (1 atoms): 185 s on 16 vCPUs (AMD EPYC).", "PBEsol relaxation of a bulk crystal, in VASP, 2 runs (1 atoms): 6 to 12 s each on 16 vCPUs (AMD EPYC).", "PBEsol bands of a bulk crystal, in VASP (1 atoms): 104 s on 16 vCPUs (AMD EPYC).", "RPBE relaxation of a bulk crystal, in VASP, 2 runs (1 atoms): 9 to 10 s each on 16 vCPUs (AMD EPYC).", "RPBE bands of a bulk crystal, in VASP (1 atoms): 79 s on 16 vCPUs (AMD EPYC).", "PBEsol relaxation of a film, in VASP, 9 runs (3 to 7 atoms): 37 to 873 s each on 16 vCPUs (AMD EPYC).", "r²SCAN relaxation of a film, in VASP, 2 runs (3 to 7 atoms): 117 to 528 s each on 16 vCPUs (AMD EPYC).", "r²SCAN single point of a film, in VASP, 5 runs (3 to 7 atoms): 68 to 389 s each on 16 vCPUs (AMD EPYC, Intel Xeon).", "r²SCAN bands of a film, in VASP, 2 runs (3 to 7 atoms): 1,807 to 6,748 s each on 16 vCPUs (AMD EPYC, Intel Xeon).", "r²SCAN single point of a bulk crystal, in VASP (1 atoms): 61 s on 16 vCPUs (AMD EPYC).", "PBEsol bands of a film, in VASP, 2 runs (3 to 7 atoms): 1,493 to 1,840 s each on 16 vCPUs (AMD EPYC, Intel Xeon).", "PBEsol single point of a bulk crystal, in VASP (1 atoms): 27 s on 16 vCPUs (AMD EPYC).", "RPBE bands of a film, in VASP, 2 runs (3 to 7 atoms): 684 to 1,506 s each on 16 vCPUs (AMD EPYC).", "RPBE single point of a bulk crystal, in VASP (1 atoms): 32 s on 16 vCPUs (AMD EPYC).", "PBEsol relaxation of a film, in VASP, which ended unfinished (7 atoms): 1,179 s on 16 vCPUs (AMD EPYC).", "r²SCAN relaxation of a molecule, in VASP, 2 runs (2 atoms): 21 to 35 s each on 16 vCPUs (AMD EPYC).", "r²SCAN single point of a molecule, in VASP (2 atoms): 20 s on 16 vCPUs (AMD EPYC).", "PBEsol single point of a film, in VASP (3 atoms): 42 s on 16 vCPUs (AMD EPYC).", "PBEsol relaxation of a molecule, in VASP, 2 runs (2 atoms): 8 to 25 s each on 16 vCPUs (AMD EPYC, Intel Xeon).", "PBEsol single point of a molecule, in VASP (2 atoms): 11 s on 16 vCPUs (AMD EPYC).", "RPBE single point of a film, in VASP (3 atoms): 54 s on 16 vCPUs (AMD EPYC).", "RPBE relaxation of a molecule, in VASP, 2 runs (2 atoms): 7 to 18 s each on 16 vCPUs (AMD EPYC, Intel Xeon).", "RPBE single point of a molecule, in VASP (2 atoms): 19 s on 16 vCPUs (AMD EPYC)."]}